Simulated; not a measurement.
{"formula": "AgIn4Sn", "space_group": "Fddd", "property": "electric field gradients and quadrupole couplings", "method": {"name": "r²SCAN", "program": "dft", "known_error": "In our tests on 74 crystals, 83 quadrupole couplings of various elements lay typically 10% from the measured ones, and within 25% four times in five, though small ones can be far off."}, "notes": ["The gradients are for atoms at rest. Vzz is the tensor's principal value of largest size. A coupling is the size of eQVzz/h, for the isotope's tabulated quadrupole moment Q (Stone, IAEA, INDC(NDS)-0833, 2021).", "Spin–orbit coupling is left out, which can move the gradients at and beside In and Sn. In our tests it moved some heavy elements' by next to nothing, and Bi's in Bi₂Se₃ by over half.", "The remaining notes are on the crystal's structure and ground state.", "The crystal's relaxation began in space group C2/c with 12 atoms in the primitive cell, and ended within 0.03 Å of the higher symmetry of space group Fddd.", "r²SCAN puts grey tin, the reference for Sn, about 0.1 eV per atom too far below white tin, the metal (against the real difference in Mehl et al., arXiv:2010.07168). So a metal's formation energy can be about 0.1 eV too high for each Sn atom, as our fit to measured intermetallics also finds, with a wide scatter. That changes its energy above the hull only where elemental Sn is a competing phase."], "caution": "Some of these results are doubtful; see the notes after them.", "values": {"sites": {"Ag": {"Vzz_1e21_V_per_m2": -1.1, "asymmetry": 0.44}, "In": {"Vzz_1e21_V_per_m2": 3.02, "asymmetry": 0.65, "Vzz_axis": "at 31° to its shortest bond (to Ag)", "isotope": "115In", "quadrupole_coupling_size_MHz": 56.3, "highest_NQR_line_MHz": 9.05}, "Sn": {"Vzz_1e21_V_per_m2": -4.38, "asymmetry": 0.49}}}, "structure": {"origin_choice": 2, "cell": {"a": 6.177, "b": 11.186, "c": 17.343}, "sites": [["Ag", "8a", 0.125, 0.125, 0.125], ["In", "32h", 0.1247, 0.3633, 0.0349], ["Sn", "8b", 0.125, 0.125, 0.625]], "relaxed_in": "r²SCAN", "starting_structure": "a calculated one from the Alexandria database"}, "ground_state": {"method": "r²SCAN", "program": "dft", "energy_above_hull_meV_per_atom": 92, "magnetic_order": "none"}, "notes_on_the_results": {"notes": ["By Löwdin's projections, In's p orbital along the axis of Vzz holds 0.58 electrons, and the two across it 0.63 each on average. These counts move charge from anions to cations, so they compare only between sites with like neighbours, and to about 0.03 electron. In our tests an imbalance of under 0.2 electron followed the gradient poorly.", "At Ag and Sn, a coarser mesh of k-points may change the gradient by up to a quarter, or by 0.04 × 10²¹ V/m² where it is small."]}, "run_times": {"this_property": ["r²SCAN single point with electric field gradients, 2 runs (12 atoms): 16 s (324 k-points) and 24 s (675 k-points) on 16 vCPUs (AMD EPYC).", "r²SCAN single point (12 atoms, 324 k-points): 21 s on 16 vCPUs (AMD EPYC).", "Together these used 16 vCPU-minutes."]}}